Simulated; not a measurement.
{"formula": "EuOF", "space_group": "R-3m", "property": "effective masses", "method": {"name": "r²SCAN without spin–orbit coupling or phonons, as the bare bands' conductivity masses, averaged over each edge's carriers at 300 K", "program": "The DFT code and BoltzTraP2 26.3.1", "known_error": "We have no test on magnets or on bands as narrow as its electrons' and holes', whose masses depend strongly on the functional, and whose real carriers often hop as small polarons."}, "notes": ["A carrier's mass is the harmonic mean over directions.", "The distance to the next band is the least at one k-point, among the states within 0.1 eV of the edge.", "Spin–orbit coupling on its heavy atoms can change the masses markedly.", "The moments are held in their order, which a real crystal may have lost at 300 K. Another order, even of nearly the same energy, can halve or double a heavy mass.", "Values are capped at 50 mₑ. A heavier mass is only rough, and the interpolation's noise can make it far too light.", "The remaining notes are on the crystal's structure and ground state.", "r²SCAN puts Eu's filled 4f levels too high, which narrows the gap of a compound of divalent Eu or closes it, and its volume can be 5% too small. It also binds trivalent Eu too weakly, by about 0.6 eV for each Eu atom beyond its usual error, in our test against measurement.", "Beside the open 4f shell of trivalent Ce, Eu or Yb, the gap in r²SCAN usually opens at the 4f levels, and was 4 to 8 times too narrow in our tests on five oxides.", "r²SCAN can choose the wrong magnetic order, or give one to a crystal that really has none."], "caution": "Some of these results are doubtful; see the notes after them.", "structure": {"cell": {"a": 3.892, "c": 19.261}, "sites": [["Eu", "6c", 0, 0, 0.2421], ["O", "6c", 0, 0, 0.1224], ["F", "6c", 0, 0, 0.3705]], "relaxed_in": "r²SCAN", "starting_structure": "a calculated one from the Materials Project"}, "values": {"electron_mass_mₑ": 12, "electron_masses_by_direction_mₑ": {"in the ab plane": 7.8, "along c": "over 50"}, "electron_density_of_states_mass_mₑ": 9.3, "effective_density_of_conduction_states_at_300_K_per_cm3": 7.1e+20, "distance_to_the_next_conduction_band_of_its_spin_eV": 0.0, "hole_mass_mₑ": 11, "hole_masses_by_direction_mₑ": {"in the ab plane": 7.6, "along c": "over 50"}, "hole_density_of_states_mass_mₑ": 7.3, "effective_density_of_valence_states_at_300_K_per_cm3": 5e+20, "distance_to_the_next_valence_band_of_its_spin_eV": 0.15}, "ground_state": {"method": "r²SCAN", "program": "dft", "energy_above_hull_meV_per_atom": 0, "magnetic_order": "antiferromagnetic", "kind_of_order_is_decided_in_this_method": false}, "notes_on_the_results": {"notes": ["Electrons: 7.82 mₑ in the ab plane and 8600 along c, with a harmonic mean of 11.7. Their density-of-states mass, with all bands and valleys, is 9.28 mₑ. At the edge's own wavevector, the next band of its spin lies 0.04 eV higher. Among the states within 0.1 eV of the edge, that vertical distance falls to zero.", "Holes: 7.57 mₑ in the ab plane and 160 along c, with a harmonic mean of 11.1. Their density-of-states mass, with all bands and valleys, is 7.31 mₑ. At the edge's own wavevector, the next band of its spin lies 0.27 eV lower. Among the states within 0.1 eV of the edge, that vertical distance falls to about 0.15 eV.", "HSE06 puts a band edge in another valley, so the masses may differ from these.", "The gap of these bands, 0.42 eV, is well under HSE06's, 3.31, so their edges may be other states than the real ones, or have other shapes.", "The magnetic cell is twice as large as the crystal's primitive cell. That folds the bands, so the next band can be the same one, brought from another wavevector.", "The remaining notes are on the crystal's structure and ground state.", "Its Eu has a moment of about 6 μB, which marks it as trivalent, or nearly so. The real trivalent ion has no moment in its ground state, since its orbital moment, which is left out here, cancels its spin. r²SCAN also puts its one empty majority-spin 4f level at or just above the Fermi level, which closes any real gap or makes it far too narrow.", "The magnetic order is undecided, since the lowest states are too close to rank with confidence.", "The gap depends on the order: in r²SCAN and on the same k-points, another state, with a net moment of 6.0 μB per formula unit, has a gap that is 0.15 eV narrower."]}, "run_times": {"this_property": ["r²SCAN single point with band energies, 4 runs (12 atoms, 256 k-points, spin-polarised): from 9 s (bands at 49 k-points) to 28 s (bands at 320 k-points) on 16 vCPUs (AMD EPYC), summing to 74 s.", "r²SCAN single point with band energies (12 atoms, 256 k-points, bands at 1 k-point, spin-polarised): 16 s on 4 vCPUs (AMD EPYC).", "BoltzTraP2, band interpolation and Boltzmann transport (12 atoms, 14 bands, 76 irreducible k-points): 9 s on 4 vCPUs (Intel Xeon).", "Together these used 21 vCPU-minutes."]}}